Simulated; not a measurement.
{"material": "amorphous SiO₂/largely crystalline HfO₂ with an oxide layer of 50% Al and 50% Ho, at 10.9×10¹⁴ cations/cm²", "family": "thinner and thicker dipole layers between amorphous silica and largely crystalline hafnia", "design": {"dopant": "Al", "codopant": "Ho", "share": 50, "cations": 12}, "added_cations_1e14_per_cm2": {"Al": 5.44, "Ho": 5.44}, "method": "Learned potentials made this structure. NEP89 quenched the two films, and PET-MAD relaxed them, and then, with every mass set to 25 u, melted the middle of the stack at 5000 K, held it at 3200 K for 4.5 ps, cooled it to 1400 K in 9 ps and then to 100 K, and relaxed it. r²SCAN in our DFT code at 500 eV (PAW, Γ point, dipole correction) then relaxed it for up to 12 steps, towards 0.12 eV/Å. Atoms tagged 0 stayed where the potentials put them, and those tagged 2 moved as one body. The undoped stacks' and crystalline oxides' values were calculated beforehand in our DFT code, with the same PAW files. A threshold shift is the vacuum step of a blank, which is the same stack with a layer of HfO₂, less this stack's. The learned potential is poor for open 4f shells, so it melted Y in place of Ho, and only the DFT relaxation tells the two apart. There Ho is trivalent, with its 4f electrons held in the core, so their levels are left out of the gap. The blank's layer has as many cations as this one. What HSE06 adds to the blank is taken from a blank with eight. No cell was tested for whether bonds still join the silica to the hafnia.", "check_against_measurements": "At this dose the method failed its check. With La, Al and Y, mean shifts from the blank were 0.37 V off, where predicting no shift gives 0.29, though the three came out in the measured order. From the stack with no layer, which wasn't the check's zero, they were 0.20 V off. The measured values were interpolated or scaled from other doses, and the other elements and quantities are unchecked at this one. Measured with Al alone, in other stacks: +40 mV for each 10¹⁴/cm² (Suarez-Segovia et al., IEEE Electron Device Letters), and +0.12 V for 0.56 nm of its oxide (Zheng et al., IEEE Transactions on Electron Devices, 2022). No measured shift was compared for Ho.", "limits": "There is no silicon channel, gate metal or fixed charge, and the layer was put at the interface by hand. The potentials have no explicit long-range electrostatics. PET-MAD's energies favour large dipoles more than r²SCAN's do, so it probably exaggerates differences between layers. The slab's free faces can set its gap. The melt's height is fixed by an assumed volume for each oxide, which the added thickness mostly repeats.", "note": "This is one small glass. Its step scatters from glass to glass by 0.6 to 1.2 V, depending on the layer, so only the mean of many is a prediction. A state's shares are as our DFT code divides it among the atoms, and another division would give other shares.", "caution": "Some of these results are doubtful; see the notes after them.", "zero_of_the_shifts": "The blank only adds HfO₂ to HfO₂, which should shift nothing, yet its vacuum step lies 0.41 ± 0.05 V from that of the stack with no layer, for an unknown cause. So the zero of these shifts is unsure by about that much, and those from the blank were mostly more negative than the measured ones. This layer's mean shift is negative from the blank and positive from the stack with no layer, so the calculation doesn't show which way it moves a threshold.", "threshold_shift_of_all_cells_V": {"mean": -0.282, "standard_error": 0.087, "cells": 128, "mean_from_the_stack_with_no_layer": 0.128}, "r2SCAN": {"vacuum_step_hafnia_less_silica_eV": -0.364, "slab_gap_eV": 3.949, "highest_filled_state_shares": {"Si": 0.0, "O": 0.94, "Hf": 0.01, "Ho": 0.03, "Al": 0.02}, "lowest_empty_state_shares": {"Si": 0.01, "O": 0.45, "Hf": 0.5, "Ho": 0.02, "Al": 0.02}, "threshold_shift_V": -1.566, "largest_force_left_eV_per_angstrom": 0.085, "dopants": {"Al": {"effective_coordination_number": 3.95, "oxygen_bond_angstrom": 1.768, "share_of_its_oxygens_on_Si": 0.25, "share_of_its_oxygens_on_Hf": 0.5}, "Ho": {"effective_coordination_number": 4.46, "oxygen_bond_angstrom": 2.198, "share_of_its_oxygens_on_Si": 0.46, "share_of_its_oxygens_on_Hf": 0.29}}, "Si_O_Si_bridges": 42, "oxygens_on_one_Si": 12, "O_O_bonds": 0}, "structure_from_the_learned_potentials": {"cell_angstrom": [10.5, 10.5, 30.0], "elements": "Si Si O O Si O O Si O Si Si Si O O O O Si Si O O O O Si O O O O O Si O Si O O O O O Si O Si O Si O O O O O O O O O Si O Si Si Si Si O Si O O O O O Si Si O O O O O O Si O Hf O Hf O O O O O O O O O Hf O Hf Hf O O O O O O Hf Hf O Hf Hf O O O O O O Hf Hf O Hf Hf Hf O O Hf O Hf O O Hf O Hf O O Hf Hf O Hf O O O O O O Hf O O O O Hf O Hf O O O O O O O O O O Ho Ho O O Al Ho Ho O Ho Al O O O Al O Al Ho O O Al O Al", "tags": "011000010001101000101101010110100101011010111000000101110001111011010101222121111121211212211212111121122221112122212222222212112221112211221111111111111111111111111111111111", "positions_angstrom": [[4.136, 7.156, 6.358], [5.75, 9.683, 13.61], [7.688, 2.872, 11.2], [8.192, 3.64, 8.676], [0.783, 10.255, 6.01], [3.46, 0.611, 9.042], [5.888, 6.121, 8.576], [3.142, 5.078, 12.434], [10.328, 5.417, 7.955], [1.398, 2.364, 6.503], [1.23, 7.497, 5.929], [3.994, 7.676, 11.962], [9.377, 9.811, 11.462], [1.045, 3.868, 6.079], [2.703, 2.721, 10.161], [9.166, 0.664, 8.875], [3.33, 0.616, 7.434], [4.938, 7.411, 8.973], [3.515, 3.754, 13.163], [4.761, 0.127, 6.895], [6.379, 3.078, 13.436], [6.503, 5.184, 11.761], [5.347, 4.935, 7.554], [2.999, 0.564, 11.806], [4.253, 4.158, 8.464], [4.673, 8.864, 12.726], [7.31, 9.97, 7.111], [1.202, 6.314, 9.932], [9.259, 8.299, 10.915], [4.71, 5.647, 6.239], [8.729, 3.693, 10.206], [0.608, 2.029, 7.884], [0.932, 1.259, 5.374], [1.061, 0.653, 10.106], [3.703, 7.352, 7.917], [3.499, 5.059, 10.836], [5.804, 9.42, 7.179], [5.194, 3.099, 10.839], [7.88, 6.035, 11.934], [8.168, 1.87, 6.729], [10.484, 1.517, 9.276], [9.794, 10.191, 6.606], [9.053, 10.371, 17.184], [6.646, 0.1, 12.666], [1.571, 5.561, 12.447], [0.265, 6.257, 5.486], [1.03, 7.616, 7.558], [5.348, 8.243, 6.111], [2.071, 10.156, 7.028], [5.714, 8.797, 8.683], [7.937, 3.423, 7.103], [10.042, 2.738, 10.269], [8.584, 0.428, 7.353], [2.633, 1.1, 10.351], [3.94, 3.753, 10.013], [1.262, 6.788, 11.465], [6.418, 3.913, 6.926], [10.377, 4.962, 6.392], [2.784, 7.264, 5.501], [4.668, 7.416, 10.538], [10.425, 7.598, 11.886], [8.93, 5.123, 10.969], [9.014, 2.283, 14.252], [0.256, 6.779, 8.723], [6.314, 3.57, 11.924], [7.869, 7.52, 11.252], [2.973, 2.084, 6.805], [9.674, 7.834, 9.388], [0.846, 8.879, 5.159], [8.153, 6.263, 13.508], [8.918, 4.305, 6.148], [9.854, 9.456, 16.053], [3.565, 0.25, 24.777], [10.185, 7.248, 23.314], [6.051, 1.998, 23.014], [8.516, 5.821, 20.626], [6.049, 5.497, 23.021], [6.082, 4.203, 17.133], [7.368, 2.042, 19.157], [7.568, 3.995, 20.751], [4.724, 5.304, 19.064], [7.417, 7.518, 20.994], [0.8, 8.996, 23.021], [4.792, 0.173, 21.049], [0.797, 5.499, 23.027], [0.925, 7.545, 19.107], [7.3, 6.426, 16.193], [2.272, 1.999, 24.406], [9.081, 6.272, 17.426], [8.814, 3.747, 24.782], [8.774, 2.003, 22.818], [10.117, 7.252, 21.16], [10.234, 2.188, 19.185], [3.527, 2.005, 22.822], [7.388, 5.678, 18.796], [10.185, 3.748, 23.311], [3.732, 1.894, 20.583], [9.157, 7.772, 18.838], [0.833, 3.984, 19.624], [8.796, 2.203, 20.666], [6.05, 8.997, 23.018], [3.583, 1.969, 16.1], [10.062, 3.749, 21.226], [3.526, 8.996, 22.825], [3.563, 3.747, 24.78], [8.772, 5.497, 22.825], [2.271, 5.497, 24.41], [5.809, 8.712, 20.604], [4.202, 7.198, 16.617], [9.058, 8.997, 20.61], [2.271, 8.996, 24.409], [0.581, 0.523, 18.202], [8.814, 0.25, 24.772], [8.812, 7.248, 24.784], [7.52, 8.996, 24.406], [1.876, 5.912, 19.966], [10.188, 0.248, 23.305], [6.372, 3.746, 24.831], [3.522, 5.497, 22.824], [7.522, 1.999, 24.402], [3.562, 7.247, 24.779], [4.938, 0.248, 23.307], [6.375, 0.25, 24.832], [1.122, 3.746, 24.838], [3.633, 5.394, 20.718], [7.52, 5.496, 24.409], [9.909, 5.344, 19.158], [6.207, 3.751, 19.211], [1.125, 0.249, 24.832], [1.122, 7.25, 24.841], [6.372, 7.248, 24.834], [4.547, 2.488, 18.798], [7.351, 9.902, 19.984], [1.811, 3.713, 17.83], [4.934, 3.747, 23.306], [8.774, 8.994, 22.823], [4.904, 3.607, 21.091], [0.327, 9.53, 19.508], [0.8, 2.0, 23.018], [4.935, 7.246, 23.308], [1.19, 1.217, 13.688], [5.745, 6.187, 17.507], [4.652, 7.14, 21.202], [2.381, 1.238, 18.872], [3.968, 6.393, 12.973], [0.627, 6.74, 17.303], [4.757, 0.188, 14.466], [2.402, 7.988, 11.588], [9.787, 10.22, 14.593], [0.835, 9.634, 16.702], [2.647, 8.374, 18.611], [9.201, 7.97, 15.808], [1.084, 9.621, 12.866], [2.113, 6.766, 15.636], [1.551, 4.76, 15.301], [9.588, 0.386, 21.23], [4.129, 8.606, 17.755], [7.462, 3.379, 15.449], [3.24, 1.79, 13.745], [2.435, 3.499, 20.709], [7.063, 0.23, 17.96], [4.952, 0.873, 16.066], [1.632, 8.284, 14.266], [9.412, 4.425, 16.532], [0.474, 1.998, 16.391], [0.623, 3.823, 16.397], [6.661, 8.698, 14.511], [10.408, 1.416, 14.846], [8.396, 1.08, 12.514], [4.88, 10.145, 17.303], [6.564, 1.535, 16.242], [3.097, 2.458, 17.711], [5.572, 8.074, 18.711], [7.783, 7.414, 14.802]]}, "structure_after_r2SCAN": {"cell_angstrom": [10.5, 10.5, 30.0], "elements": "Si Si O O Si O O Si O Si Si Si O O O O Si Si O O O O Si O O O O O Si O Si O O O O O Si O Si O Si O O O O O O O O O Si O Si Si Si Si O Si O O O O O Si Si O O O O O O Si O Hf O Hf O O O O O O O O O Hf O Hf Hf O O O O O O Hf Hf O Hf Hf O O O O O O Hf Hf O Hf Hf Hf O O Hf O Hf O O Hf O Hf O O Hf Hf O Hf O O O O O O Hf O O O O Hf O Hf O O O O O O O O O O Ho Ho O O Al Ho Ho O Ho Al O O O Al O Al Ho O O Al O Al", "tags": "011000010001101000101101010110100101011010111000000101110001111011010101222121111121211212211212111121122221112122212222222212112221112211221111111111111111111111111111111111", "positions_angstrom": [[4.136, 7.156, 6.358], [5.698, 9.669, 13.483], [7.659, 2.823, 11.152], [8.192, 3.64, 8.676], [0.783, 10.255, 6.01], [3.46, 0.611, 9.042], [5.888, 6.121, 8.576], [3.089, 5.01, 12.406], [10.328, 5.417, 7.955], [1.398, 2.364, 6.503], [1.23, 7.497, 5.929], [3.925, 7.615, 11.934], [9.369, 9.749, 11.382], [1.045, 3.868, 6.079], [2.653, 2.694, 10.138], [9.166, 0.664, 8.875], [3.33, 0.616, 7.434], [4.938, 7.411, 8.973], [3.476, 3.673, 13.095], [4.761, 0.127, 6.895], [6.304, 3.073, 13.361], [6.441, 5.128, 11.604], [5.347, 4.935, 7.554], [2.982, 0.505, 11.773], [4.253, 4.158, 8.464], [4.622, 8.807, 12.655], [7.31, 9.97, 7.111], [1.174, 6.276, 9.925], [9.21, 8.242, 10.858], [4.71, 5.647, 6.239], [8.72, 3.656, 10.2], [0.608, 2.029, 7.884], [0.932, 1.259, 5.374], [1.048, 0.611, 10.08], [3.703, 7.352, 7.917], [3.464, 5.014, 10.814], [5.804, 9.42, 7.179], [5.156, 3.018, 10.771], [7.798, 5.998, 11.818], [8.168, 1.87, 6.729], [10.488, 1.506, 9.272], [9.794, 10.191, 6.606], [8.938, 10.202, 16.967], [6.594, 0.045, 12.501], [1.52, 5.492, 12.415], [0.265, 6.257, 5.486], [1.03, 7.616, 7.558], [5.348, 8.243, 6.111], [2.071, 10.156, 7.028], [5.714, 8.797, 8.683], [7.937, 3.423, 7.103], [10.04, 2.714, 10.273], [8.584, 0.428, 7.353], [2.613, 1.073, 10.34], [3.902, 3.716, 9.99], [1.206, 6.734, 11.462], [6.418, 3.913, 6.926], [10.377, 4.962, 6.392], [2.784, 7.264, 5.501], [4.622, 7.369, 10.518], [10.348, 7.524, 11.843], [8.904, 5.094, 10.932], [8.898, 2.102, 14.1], [0.256, 6.779, 8.723], [6.268, 3.52, 11.844], [7.799, 7.48, 11.127], [2.973, 2.084, 6.805], [9.651, 7.817, 9.336], [0.846, 8.879, 5.159], [8.046, 6.225, 13.38], [8.918, 4.305, 6.148], [9.764, 9.291, 15.857], [3.425, 0.009, 24.536], [10.045, 7.006, 23.072], [5.911, 1.757, 22.772], [8.368, 5.588, 20.412], [5.909, 5.256, 22.779], [5.984, 4.014, 16.909], [7.23, 1.802, 18.922], [7.437, 3.761, 20.507], [4.571, 5.065, 18.816], [7.286, 7.292, 20.756], [0.66, 8.755, 22.78], [4.669, -0.052, 20.816], [0.658, 5.258, 22.785], [0.802, 7.334, 18.893], [7.158, 6.321, 16.022], [2.132, 1.758, 24.164], [8.939, 6.09, 17.223], [8.674, 3.506, 24.54], [8.635, 1.762, 22.576], [9.979, 7.02, 20.916], [10.096, 1.978, 18.962], [3.388, 1.764, 22.58], [7.245, 5.49, 18.583], [10.045, 3.507, 23.069], [3.605, 1.669, 20.368], [9.048, 7.6, 18.588], [0.695, 3.798, 19.435], [8.656, 1.965, 20.427], [5.91, 8.756, 22.777], [3.455, 1.82, 15.946], [9.914, 3.515, 20.993], [3.386, 8.755, 22.583], [3.423, 3.506, 24.538], [8.632, 5.256, 22.584], [2.131, 5.256, 24.169], [5.673, 8.488, 20.382], [4.072, 7.01, 16.375], [8.924, 8.77, 20.375], [2.131, 8.755, 24.167], [0.468, 0.324, 18.034], [8.674, 0.009, 24.53], [8.672, 7.007, 24.542], [7.38, 8.755, 24.165], [1.745, 5.7, 19.755], [10.048, 0.007, 23.063], [6.233, 3.505, 24.59], [3.382, 5.256, 22.582], [7.382, 1.758, 24.16], [3.422, 7.006, 24.537], [4.798, 0.007, 23.066], [6.235, 0.009, 24.59], [0.982, 3.505, 24.596], [3.506, 5.163, 20.484], [7.38, 5.255, 24.167], [9.767, 5.15, 18.944], [6.081, 3.529, 18.979], [0.985, 0.008, 24.59], [0.982, 7.009, 24.6], [6.232, 7.007, 24.592], [4.424, 2.276, 18.576], [7.216, 9.672, 19.749], [1.677, 3.544, 17.645], [4.794, 3.506, 23.065], [8.634, 8.753, 22.582], [4.781, 3.381, 20.857], [0.23, 9.319, 19.313], [0.66, 1.758, 22.777], [4.795, 7.004, 23.066], [1.09, 1.123, 13.538], [5.594, 5.986, 17.297], [4.531, 6.898, 20.956], [2.259, 1.042, 18.681], [3.902, 6.333, 12.942], [0.492, 6.527, 17.092], [4.687, 0.177, 14.295], [2.345, 7.935, 11.539], [9.731, 10.065, 14.399], [0.734, 9.468, 16.513], [2.515, 8.157, 18.339], [9.109, 7.817, 15.614], [1.013, 9.539, 12.777], [1.987, 6.61, 15.489], [1.453, 4.6, 15.122], [9.454, 0.158, 20.984], [4.011, 8.414, 17.515], [7.367, 3.195, 15.321], [3.115, 1.726, 13.676], [2.31, 3.283, 20.477], [6.953, -0.001, 17.746], [4.848, 0.758, 15.933], [1.557, 8.155, 14.13], [9.288, 4.241, 16.32], [0.37, 1.839, 16.223], [0.512, 3.668, 16.208], [6.601, 8.698, 14.413], [10.304, 1.271, 14.69], [8.361, 0.98, 12.348], [4.769, 9.956, 17.088], [6.47, 1.371, 16.097], [2.952, 2.292, 17.546], [5.431, 7.856, 18.478], [7.649, 7.343, 14.672]]}, "notes_on_the_results": {"known_limit": "Where our DFT code holds a lanthanide's 4f shell in the core, it uses pslibrary's PAW files with an added f projector. That projector was set by agreement with VASP, so a repeat in VASP isn't wholly independent. "}, "run_times": ["melt and quench of 2 cells with the learned potential PET-MAD, 64 runs (174 atoms): 2,247 to 5,195 s each on 4 vCPUs (AMD EPYC, Intel Xeon).", "r²SCAN relaxation in our DFT code, 128 runs (174 atoms): 154 to 872 s each on 16 vCPUs (AMD EPYC, Intel Xeon).", "HSE06 single point in our DFT code, 4 runs (174 atoms): 819 to 1,365 s each on 16 vCPUs (AMD EPYC, Intel Xeon)."]}